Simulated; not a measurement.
{"formula": "Th2N2Te", "space_group": "I4/mmm", "property": "electronic permittivity and Born charges", "method": {"name": "HSE06 perturbation theory, with the ions held, on the structure from r²SCAN", "program": "dft", "known_error": "In our tests of HSE06 on 19 crystals without moments, the electronic permittivity was typically 2% from the measured one, and at worst 35% too low."}, "notes": ["The indices and the reflectance, at normal incidence, hold well below the gap and above the vibrations, and the polarisability is by Clausius and Mossotti's relation. A single permittivity is a mean over directions, and the single index and the reflectance follow from the mean electronic permittivity. The principal indices are listed lowest first, and the birefringence is their spread.", "Tensors have x along a and y in the plane of a and b, and a Born tensor is that of the atom at its site's listed position, with a row for each direction of the field.", "The structure's stability wasn't tested in HSE06.", "The values leave out spin–orbit coupling.", "The remaining notes are on the crystal's structure and ground state.", "The gap in r²SCAN is typically 20 to 30% too narrow, by our tests.", "With spin–orbit coupling a gap in r²SCAN is usually too narrow, so it needn't be nearer the real one than the gap without."], "values": {"electronic_permittivity": 8.14, "refractive_index": 2.85, "principal_refractive_indices": [2.697, 2.929, 2.929], "birefringence": 0.233, "reflectance_below_the_gap": 0.231, "electronic_polarisability_Å3_per_formula_unit": 18.7, "electronic_permittivity_tensor": [[8.58, 0, 0], [0, 8.58, 0], [0, 0, 7.27]], "born_charges_e": [{"site": "Th", "mean": 5.66, "tensor": [[6.15, 0, 0], [0, 6.15, 0], [0, 0, 4.68]]}, {"site": "N", "mean": -4.21, "tensor": [[-4.57, 0, 0], [0, -4.57, 0], [0, 0, -3.5]]}, {"site": "Te", "mean": -2.88, "tensor": [[-3.15, 0, 0], [0, -3.15, 0], [0, 0, -2.36]]}]}, "structure": {"cell": {"a": 4.103, "c": 13.177}, "sites": [["Th", "4e", 0, 0, 0.3364], ["N", "4d", 0, 0.5, 0.25], ["Te", "2a", 0, 0, 0]], "relaxed_in": "r²SCAN", "starting_structure": "a measured one from the Crystallography Open Database"}, "ground_state": {"method": "r²SCAN", "program": "dft", "energy_above_hull_meV_per_atom": 0, "magnetic_order": "none"}, "run_times": {"this_property": ["HSE06 single point (5 atoms, 36 k-points): 5 s on 16 vCPUs (AMD EPYC).", "HSE06 DFPT permittivity and Born charges with their ground state (5 atoms, 36 k-points, further k-points of its own for the field's response): 88 s on 16 vCPUs (AMD EPYC).", "Together these used 25 vCPU-minutes."]}}